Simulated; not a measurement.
{"formula": "AuSeO3", "space_group": "P-1", "property": "orbital make-up of the electronic states", "method": {"name": "r²SCAN+rVV10, with Löwdin's projections of the states", "program": "our DFT code", "known_error": "In our tests on 61 crystals, our DFT code and VASP agreed within 0.05 eV on a centre and 1 point on a share nine times in ten, but another choice of orbitals often changes a share by 10 to 60% of itself, and typically moves a centre by 0.1 eV, or by 0.3 for an early metal's d and 0.7 for a metal's p."}, "notes": ["Our DFT code projects the states on free atoms' orbitals, made orthogonal by Löwdin's method, and our own script averages over energy, so counts and shares are approximate.", "A shell's centre is the mean energy of the middle 80% of its filled states, over all its element's atoms, and its marks are the means around their 10% and 90% points. Its count includes its share of the bonds, so a formally empty shell has one too.", "What a shell has below the lowest energy that is counted, as in the 2s bands of N, O and F, is left out, so its count can be short.", "Energies are from the valence-band top, and states are counted down to −12 eV. A shell may have gaps between its marks, so its centre is a mean and needn't be a level. Weight in a distant band can pull a mark far out, and the centre too.", "The shares of the highest filled and the lowest empty state are means over any states that are degenerate with them. Those within 0.3 eV can differ, since a flatter band nearby can outweigh that state.", "The rest of the states lies in shells that aren't named, such as most elements' outer s, or in no orbital, as between the atoms. Most metals' empty p shells aren't projected on, so their neighbours' counts and shares take in part of that weight.", "These states are calculated without spin–orbit coupling, which would split Au 5d and Se 4p.", "The remaining notes are on the crystal's structure and ground state.", "In our tests on compounds of Rh, Ir, Pd, Pt or Au with oxygen or a halogen, the gap in r²SCAN+rVV10 was typically 30 to 50% narrower than HSE06's, which may itself be too wide.", "With spin–orbit coupling a gap in r²SCAN+rVV10 is usually too narrow, so it needn't be nearer the real one than the gap without."], "caution": "The crystal's structure or ground state is in some doubt; see the notes after the results.", "structure": {"cell": {"a": 4.481, "b": 4.754, "c": 7.35, "alpha": 80.81, "beta": 79.92, "gamma": 87.64}, "sites": [["Au", "1a", 0, 0, 0], ["Au", "1b", 0, 0, 0.5], ["Se", "2i", 0.4573, 0.6063, 0.2477], ["O", "2i", 0.1781, 0.6284, 0.1081], ["O", "2i", 0.265, 0.663, 0.4571], ["O", "2i", 0.3893, 0.0554, 0.8208]], "relaxed_in": "r²SCAN+rVV10", "starting_structure": "a calculated one from the Alexandria database"}, "values": {"filled_shells": {"Au 5d": {"electrons_per_atom": 9.1, "centre_eV": -2.77, "lower_mark_eV": -6.3, "upper_mark_eV": -0.7}, "Se 4p": {"electrons_per_atom": 2.1, "centre_eV": -5.5, "lower_mark_eV": -7.8, "upper_mark_eV": -1.9}, "O 2p": {"electrons_per_atom": 4.7, "centre_eV": -3.79, "lower_mark_eV": -7.3, "upper_mark_eV": -1.2}}, "shares_within_0.3_eV_of_the_valence_band_top_percent": {"Au 5d": 48, "O 2p": 37, "Se 4p": 1, "the rest": 13}, "shares_within_0.3_eV_of_the_conduction_band_bottom_percent": {"O 2p": 46, "Au 5d": 38, "Se 4p": 7, "the rest": 10}, "shares_of_the_highest_filled_state_percent": {"Au 5d": 44, "O 2p": 43, "the rest": 13}, "shares_of_the_lowest_empty_state_percent": {"O 2p": 44, "Au 5d": 36, "Se 4p": 8, "the rest": 12}}, "ground_state": {"method": "r²SCAN+rVV10", "program": "our DFT code", "energy_above_hull_meV_per_atom": 33, "magnetic_order": "none"}, "notes_on_the_results": {"notes": ["The remaining notes are on the crystal's structure and ground state.", "The crystal's relaxation moved far from the starting structure.", "Learned potentials relaxed some other structures of this formula and put them higher, and DFT didn't calculate them, so one may still be lower."]}, "run_times": {"this_property": ["Our DFT code, r²SCAN+rVV10 single point with density of states (10 atoms, 144 k-points, 1,248-point k-mesh for the density of states): 36 s on 16 vCPUs (AMD EPYC)."]}}